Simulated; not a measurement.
{"formula": "SrMoO3", "space_group": "C2/m", "property": "surface energy and band edges", "of": {"face": "(1 1 0)", "terminations": ["Mo, with 2 O at 1.01 Å beneath it as cut", "2 O, with Sr at 0.14 Å beneath it as cut"]}, "method": {"name": "r²SCAN+U (U = 2.7 eV on Mo) on a slab", "program": "dft"}, "notes": ["Those differ slightly, which adds to the error of any difference between the runs, and can by itself fail a check.", "The cut breaks 14.5 Sr–O (2.62 to 2.70 Å) and 10.9 Mo–O (1.98 to 2.05 Å) bonds per nm², for the two new faces together.", "The slab's two sides differ, so its energy and stress are their means, and any pair of numbers is in the order of the terminations.", "In the slab's middle, the orbitals that have a U started from the crystal's own filling. Near its faces they went on from a thinner slab's, which had started from that too. The free atoms were slightly shaken. The outer ions' other fillings weren't searched, and one may lie lower.", "The slab is bare and stoichiometric. A learned potential (PET-OMat) chose its cut and starting positions, from which r²SCAN+U relaxed it, with its middle held.", "The remaining notes are on the crystal's structure and ground state.", "The gap in r²SCAN+U may be too narrow, but a U on Mo or W can also open a gap in a crystal that is really a metal.", "r²SCAN+U can choose the wrong magnetic order, or give one to a crystal that really has none.", "With a U, an order of the d orbitals can distort a crystal far more than it really does."], "caution": "Some of these results are doubtful; see the notes after them.", "structure": {"cell": {"a": 7.874, "b": 8.086, "c": 5.596, "beta": 133.94}, "sites": [["Sr", "4i", 0.2489, 0, 0.4986], ["Mo", "4e", 0.25, 0.25, 0], ["O", "4g", 0, 0.2223, 0], ["O", "4h", 0, 0.2142, 0.5], ["O", "4i", 0.3062, 0, 0.0582]], "relaxed_in": "r²SCAN+U (U = 2.7 eV on Mo)", "starting_structure": "a calculated one from the Materials Project", "slab": {"atoms": 100, "thickness_A": 23.2, "surface_cell": {"a": 5.71, "b": 9.68, "gamma": 90.6}}}, "values": {"mean_surface_energy_J_per_m2": null, "ionisation_energy_eV": null, "electron_affinity_eV": null}, "ground_state": {"method": "r²SCAN+U", "program": "dft", "energy_above_hull_meV_per_atom": 9, "magnetic_order": "antiferromagnetic"}, "notes_on_the_results": {"notes": ["The slab, or the cell that it's set against, may not have kept the crystal's state of spins and orbitals. So its figures are unreliable, and none is given as a value.", "The remaining notes are on the crystal's structure and ground state.", "The crystal's relaxation began in space group Imma with 10 atoms in the primitive cell, and didn't keep that symmetry.", "The crystal lies 9 meV per atom above another structure of this formula, one from the Materials Project in space group P-1.", "Against the structure on which the magnetic orders were first compared, the lowest one's relaxation strains the crystal by up to 1.3% and shifts atoms by up to 0.09 Å."], "on_the_method": {"known_error": "None applies, since it gives no value."}}, "run_times": {"this_property": ["The learned potential PET-OMat, first guess at the structure, which DFT may not use (20 atoms): 10 s on 4 vCPUs (AMD EPYC).", "The learned potential PET-OMat, screening and relaxations of candidate slabs, 5 runs: from 58 s (at most 96 atoms, 1 face) to 7.2 min (at most 200 atoms, 3 faces) on 16 vCPUs (AMD EPYC), summing to 16 min.", "r²SCAN+U single point, 15 runs (spin-polarised): from 14 s (20 atoms, 120 k-points) to 12 min (100 atoms, 15 k-points, cell with vacuum) on 16 vCPUs (AMD EPYC), summing to 55 min.", "r²SCAN+U relaxation in a fixed cell, 11 runs (spin-polarised): from 1.8 min (20 atoms, 120 k-points, 6 steps) to 16 min (100 atoms, 12 k-points, cell with vacuum, 10 steps) on 16 vCPUs, summing to 76 min.", "r²SCAN+U single point with band energies, 3 runs (spin-polarised): from 8 s (20 atoms, 75 k-points, bands at 1 k-point) to 8.7 min (100 atoms, 15 k-points, bands at 22 k-points, cell with vacuum) on 16 vCPUs (AMD EPYC), summing to 17 min.", "r²SCAN+U single point with band energies (20 atoms, 30 k-points, bands at 1 k-point, spin-polarised): 12 s on 4 vCPUs (AMD EPYC).", "HSE06 single point with band energies (20 atoms, 30 k-points, bands at 5 k-points, spin-polarised): 64 s on 16 vCPUs (AMD EPYC).", "PBEsol+U single point, 2 runs (20 atoms, 16 k-points, spin-polarised): 10 to 11 s each on 4 vCPUs (AMD EPYC).", "PBEsol+U search for the lowest filling of the orbitals (20 atoms, 16 k-points, spin-polarised, light settings): 2.4 min on 4 vCPUs (AMD EPYC).", "HSE06 single point with band energies (20 atoms, 30 k-points, bands at 5 k-points, spin-polarised): 7.6 min on 16 vCPUs (AMD EPYC).", "Together these used 46 vCPU-hours.", "These runs were for 6 cuts of its faces together."]}}